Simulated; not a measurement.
{"formula": "BiScO3", "space_group": "Pcca", "property": "effective masses", "method": {"name": "r²SCAN without spin–orbit coupling or phonons, as the bare bands' conductivity masses, averaged over each edge's carriers at 300 K", "program": "The DFT code and BoltzTraP2 26.3.1", "known_error": "Without spin–orbit coupling, masses in compounds of Tl, Pb, Bi, Po or At can be far off, and in our tests on two lead chalcogenides were about four times the measured ones or more."}, "notes": ["A carrier's mass is the harmonic mean over directions.", "The distance to the next band is the least at one k-point, among the states within 0.1 eV of the edge.", "Spin–orbit coupling on its heavy atoms can change the masses markedly.", "Coordinates of k are in the reciprocal axes of the conventional cell.", "The remaining notes are on the crystal's structure and ground state.", "With spin–orbit coupling a gap in r²SCAN is usually too narrow, so it needn't be nearer the real one than the gap without."], "structure": {"cell": {"a": 5.447, "b": 5.465, "c": 10.159}, "sites": [["Bi", "4d", 0.25, 0, 0.1102], ["Sc", "4e", 0.25, 0.5, 0.373], ["O", "4c", 0, 0.3669, 0.25], ["O", "8f", 0.0642, 0.2289, 0.9652]], "relaxed_in": "r²SCAN", "starting_structure": "a calculated one from the Open Quantum Materials Database"}, "values": {"electron_mass_mₑ": 0.46, "electron_masses_by_direction_mₑ": {"along a": 0.45, "along b": 0.45, "along c": 0.48}, "electron_density_of_states_mass_mₑ": 0.45, "effective_density_of_conduction_states_at_300_K_per_cm3": 7.6e+18, "conduction_bottom_at": "zone-boundary point k = (0, 0.5, 0)", "distance_to_the_next_conduction_band_eV": 0.97, "hole_mass_mₑ": 1.4, "hole_masses_by_direction_mₑ": {"along b": 0.91, "along a": 1.3, "along c": 3.8}, "hole_density_of_states_mass_mₑ": 1.8, "effective_density_of_valence_states_at_300_K_per_cm3": 6.2e+19, "valence_top_at": "zone-boundary point k = (0, 0.5, 0)", "distance_to_the_next_valence_band_eV": 0.0}, "ground_state": {"method": "r²SCAN", "program": "dft", "energy_above_hull_meV_per_atom": 89, "magnetic_order": "none"}, "notes_on_the_results": {"notes": ["The remaining notes are on the crystal's structure and ground state.", "Another structure of this formula, one from the Materials Project in space group C2/c, lies 64 meV per atom below the crystal.", "Without spin–orbit coupling, a wide gap in r²SCAN of an oxide of Bi is typically within about 10% of the measured edge of absorption."]}, "run_times": {"this_property": ["r²SCAN single point with band energies, 6 runs (20 atoms, 36 k-points): from 9 s (bands at 42 k-points) to 24 s (bands at 320 k-points) on 16 vCPUs (AMD EPYC), summing to 1.7 min.", "BoltzTraP2, band interpolation and Boltzmann transport (20 atoms, 5 bands, 560 irreducible k-points): 12 s on 4 vCPUs (AMD EPYC).", "Together these used 28 vCPU-minutes."]}}